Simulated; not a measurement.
{"formula": "Mg4NiRh5", "space_group": "P4/mmm", "property": "orbital make-up of the electronic states", "method": {"name": "r²SCAN, with Löwdin's projections of the states", "program": "our DFT code", "known_error": "In our tests on 61 crystals, our DFT code and VASP agreed within 0.05 eV on a centre and 1 point on a share nine times in ten, but another choice of orbitals often changes a share by 10 to 60% of itself, and typically moves a centre by 0.1 eV, or by 0.3 for an early metal's d and 0.7 for a metal's p."}, "notes": ["Our DFT code projects the states on free atoms' orbitals, made orthogonal by Löwdin's method, and our own script averages over energy, so counts and shares are approximate.", "A shell's centre is the mean energy of the middle 80% of its filled states, over all its element's atoms, and its marks are the means around their 10% and 90% points. Its count includes its share of the bonds, so a formally empty shell has one too.", "Energies are from the Fermi level, and states are counted down to −12 eV. A shell may have gaps between its marks, so its centre is a mean and needn't be a level. Weight in a distant band can pull a mark far out, and the centre too.", "Densities of states are of both spins, and are converged to about 5%, except beside narrow peaks and in dips. Those at the Fermi level are averaged over about 0.1 eV, so beside a steep edge they take in its tail.", "The rest of the states lies in shells that aren't named, such as most elements' outer s, or in no orbital, as between the atoms. Most metals' empty p shells aren't projected on, so their neighbours' counts and shares take in part of that weight.", "The remaining notes are on the crystal's structure and ground state.", "r²SCAN can give a metal moments that are too large, or that the real one lacks, and can choose the wrong order."], "caution": "The crystal's structure or ground state is in some doubt; see the notes after the results.", "values": {"filled_shells": {"Ni 3d": {"electrons_per_atom": 8.6, "centre_eV": -2.38, "lower_mark_eV": -4.2, "upper_mark_eV": -0.7}, "Rh 4d": {"electrons_per_atom": 8.7, "centre_eV": -1.99, "lower_mark_eV": -3.9, "upper_mark_eV": -0.6}}, "states_at_the_fermi_level_per_eV_per_atom": 0.53, "mean_states_per_eV_per_atom_in_ranges_from_the_fermi_level": {"−1.5 to 0 eV": 1.48, "−0.3 to 0 eV": 0.6, "0 to 0.3 eV": 0.57, "0 to 1.5 eV": 0.39}, "shares_at_the_fermi_level_percent": {"Rh 4d": 56, "Ni 3d": 16, "the rest": 28}, "states_at_the_fermi_level_per_eV_per_atom_of_its_element": {"Ni 3d": 0.85, "Rh 4d": 0.6}}, "structure": {"cell": {"a": 3.062, "c": 15.259}, "sites": [["Mg", "2g", 0, 0, 0.1945], ["Mg", "2g", 0, 0, 0.398], ["Ni", "1a", 0, 0, 0], ["Rh", "1d", 0.5, 0.5, 0.5], ["Rh", "2h", 0.5, 0.5, 0.0891], ["Rh", "2h", 0.5, 0.5, 0.2954]], "relaxed_in": "r²SCAN", "starting_structure": "a calculated one from the Alexandria database"}, "ground_state": {"method": "r²SCAN", "program": "our DFT code", "energy_above_hull_meV_per_atom": 32, "magnetic_order": "ferromagnetic", "kind_of_order_is_decided_in_this_method": false}, "notes_on_the_results": {"notes": ["Within 1.5 eV of the Fermi level the density of states, per eV and atom and averaged over about 0.1 eV, is highest (2.18) at −0.95 eV. It stays above half of that from −2.98 to −0.38 eV, which reaches beyond those 1.5 eV. Within 1.5 eV of the Fermi level it is lowest (0.18) at +1.35 eV.", "The remaining notes are on the crystal's structure and ground state.", "The magnetic order is undecided, since the lowest states are too close to rank with confidence."]}, "run_times": {"this_property": ["Our DFT code, r²SCAN single point with density of states (10 atoms, 432 k-points, 2,205-point k-mesh for the density of states, spin-polarised): 39 s on 16 vCPUs (AMD EPYC)."]}}